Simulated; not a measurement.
{"formula": "K3B6O10Br", "space_group": "R3m", "property": "lattice thermal conductivity", "of": {"temperature_K": 600}, "method": {"name": "the phonons' Boltzmann equation with three-phonon, four-phonon and isotope scattering, and wave-like tunnelling between branches, on forces from r²SCAN", "program": "The DFT code, phono3py 4.13 and FourPhonon 1.3, with our own scripts for the force constants", "known_error": "In our test of r²SCAN near 300 K on 7 crystals with such strongly damped phonons, it was typically a factor of 1.4 from the measured value, and mostly too low."}, "notes": ["The conductivity is a mean over directions, for the perfect lattice as it is at 0 K, whether or not that survives to this temperature.", "The force constants were fitted to the forces in 70 randomly displaced supercells, with Born charges found by perturbation theory with r²SCAN.", "The strongest bonds set the cubic forces' share, which says little of a loosely held atom.", "The carriers' medians are weighted by the heat that each mode carries, and that of the free path needn't be the product of the other two. These medians follow whichever modes still carry the heat, so more scattering can raise them.", "Branches are counted from the lowest at each wavevector.", "The phonons' mesh has 375 wavevectors, and a listed mode's share of the heat is that of all its equivalent wavevectors together. The modes nearest Γ also stand for the longer waves that the mesh misses, so their shares, and those of the lowest frequencies, depend on the mesh. The four-phonon rates are sampled at random, so the lifetime and share of a mode that is scattered mostly that way can be far off.", "Tunnelling between branches is in the conductivity, and is left out of the shares of the heat and of the medians.", "Wavevectors q are in the reciprocal axes of the conventional cell.", "The remaining notes are on the crystal's structure and ground state.", "The gap in r²SCAN is typically 20 to 30% too narrow, by our tests."], "caution": "Some of these results are doubtful; see the notes after them.", "values": {"conductivity_W_per_m_K": 1.5, "conductivity_by_axis_W_per_m_K": {"a": 1.6, "b": 1.6, "c": 1.4}, "isotopically_pure_conductivity_W_per_m_K": 1.5, "conductivity_in_100_nm_grains_W_per_m_K": 1.4, "conductivity_by_axis_within_one_100_nm_grain_W_per_m_K": {"a": 1.5, "b": 1.5, "c": 1.3}, "frequency_below_which_heat_is_carried_in_100_nm_grains_cm-1": {"50%": 84, "90%": 661}, "percent_of_heat_by_the_lowest_three_branches_in_100_nm_grains": 42, "lattice_thermal_diffusivity_mm2_per_s": 0.59, "isochoric_heat_capacity_MJ_per_m3_K": 2.59, "heat_carriers": {"median_free_path_nm": 2.2, "median_speed_km_per_s": 2.2, "median_lifetime_ps": 1.4, "percent_of_heat_capacity_that_carries_half_the_heat": 3.1}, "frequency_below_which_heat_is_carried_cm-1": {"50%": 77, "90%": 649}, "percent_of_heat_by_frequency_cm-1": {"0 to 100": 58, "100 to 200": 9, "200 to 300": 3, "300 to 400": 6, "400 to 500": 7, "500 to 600": 6, "600 to 700": 4, "700 to 800": 1, "800 to 900": 2, "over 900": 5}, "percent_of_heat_by_branch": {"1": 20, "2": 14, "3": 13, "4": 4, "5": 3, "6": 4, "7 to 60": 42}, "modes_that_carry_the_most_heat": [{"branch": 3, "at": "q = (1/5, 0, 0)", "equivalent_wavevectors": 6, "frequency_cm-1": 48, "speed_km_per_s": 4.5, "lifetime_ps": 5.7, "percent_of_heat": 5.7}, {"branch": 1, "at": "q = (1/5, 0, 0)", "equivalent_wavevectors": 6, "frequency_cm-1": 27, "speed_km_per_s": 3.5, "lifetime_ps": 8.9, "percent_of_heat": 5.3}, {"branch": 2, "at": "q = (1/5, 0, 0)", "equivalent_wavevectors": 6, "frequency_cm-1": 31, "speed_km_per_s": 3.8, "lifetime_ps": 6.3, "percent_of_heat": 4.5}, {"branch": 3, "at": "q = (0, 0, 1/5)", "equivalent_wavevectors": 2, "frequency_cm-1": 36, "speed_km_per_s": 4.1, "lifetime_ps": 10, "percent_of_heat": 3.1}, {"branch": 1, "at": "q = (0, 1/5, 1/5)", "equivalent_wavevectors": 6, "frequency_cm-1": 33, "speed_km_per_s": 3.1, "lifetime_ps": 6.9, "percent_of_heat": 3.0}, {"branch": 1, "at": "q = (1/5, 0, 1/5)", "equivalent_wavevectors": 6, "frequency_cm-1": 29, "speed_km_per_s": 2.5, "lifetime_ps": 7.2, "percent_of_heat": 1.9}, {"branch": 2, "at": "q = (0, 0, 1/5)", "equivalent_wavevectors": 2, "frequency_cm-1": 30, "speed_km_per_s": 3.6, "lifetime_ps": 7.7, "percent_of_heat": 1.8}, {"branch": 1, "at": "q = (0, 0, 1/5)", "equivalent_wavevectors": 2, "frequency_cm-1": 30, "speed_km_per_s": 3.6, "lifetime_ps": 7.7, "percent_of_heat": 1.8}], "heat_capacity_weighted_anharmonic_linewidth_percent_of_frequency": 5.3, "that_linewidth_without_four_phonon_scattering_percent": 2.7, "cubic_forces_at_classical_thermal_displacements_percent_of_harmonic": 17, "four_phonon_percent_of_heat_carrying_phonons_scattering": 29, "tunnelling_percent_of_conductivity": 40}, "structure": {"cell": {"a": 10.114, "c": 8.859}, "sites": [["K", "9b", 0.1527, 0.8473, 0], ["B", "9b", 0.1501, 0.8499, 0.5538], ["B", "9b", 0.2461, 0.7539, 0.3359], ["O", "3a", 0, 0, 0.6624], ["O", "9b", 0.2222, 0.7778, 0.4928], ["O", "18c", 0.1002, 0.4328, 0.2572], ["Br", "3a", 0, 0, 0.2205]], "relaxed_in": "r²SCAN", "starting_structure": "a measured one from the Crystallography Open Database"}, "ground_state": {"method": "r²SCAN", "program": "dft", "energy_above_hull_meV_per_atom": 0, "magnetic_order": "none"}, "notes_on_the_results": {"notes": ["The conductivity would be 35% higher without four-phonon scattering, and unchanged in the relaxation-time approximation.", "Our own correction for the longest sound waves, which phono3py's mesh samples poorly, gives 7% of the conductivity.", "The grains' walls are taken to scatter every phonon. The conductivity in grains includes 0.62 W/(m K) of tunnelling, which was calculated again with the walls' scattering added to the modes' widths. The values by axis within one grain include tunnelling.", "Tunnelling isn't calculated again for the mean values without four-phonon scattering and with one isotope of each element, but is held at 0.62 W/(m K).", "By the fitted force constants, the lowest optical mode at Γ is 58 cm⁻¹, with 57% of its kinetic energy on Br, 21% on K and 15% on O; and the lowest mode of the waves that double the cell, at q = (1/2, 0, 1/2), is 50 cm⁻¹, with 65% of its kinetic energy on Br and 26% on K. A mode can be low because its atoms are heavy, so these shares needn't show which atom is held most loosely.", "At 600 K its phonons are strongly damped. Heat then also shifts their frequencies, which is left out, and can change the value by a third or more.", "A separate calculation of its harmonic spectrum, by frozen waves, found no imaginary mode at its own wavevectors."]}, "run_times": {"this_property": ["Drawing of randomly displaced supercells: 2 s on 4 vCPUs (Intel Xeon).", "r²SCAN single point, 64 runs: from 6 s (100 atoms, 2 k-points) to 20 s (100 atoms, 9 k-points) on 16 vCPUs (AMD EPYC), summing to 11 min.", "r²SCAN single point, 10 runs (60 atoms, 4 k-points): 13 to 17 s each on 4 vCPUs (AMD EPYC), summing to 2.5 min.", "r²SCAN DFPT permittivity and Born charges with their ground state (20 atoms, 54 k-points, further k-points of its own for the field's response): 7 s on 16 vCPUs (AMD EPYC).", "phono3py and FourPhonon, phonon Boltzmann transport with three-phonon scattering and randomly sampled four-phonon processes, after a fit of force constants to given forces (20 atoms, 375 three-phonon q-points): 4.2 min on 16 vCPUs (AMD EPYC).", "Together these used 4.1 vCPU-hours."]}}